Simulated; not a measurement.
{"formula": "Sc2FeNiC", "space_group": "P4/mmm", "property": "magnetocrystalline anisotropy and orbital moments", "method": {"name": "r²SCAN with spin–orbit coupling, in the projected form, by second variation, summed by tetrahedra", "program": "dft", "known_error": "On 20 ferromagnetic metals in our tests, given their measured structures and orders, it had the measured easy direction for 16 and the anisotropy constant within a factor of two for 10, but another order can reverse its sign. r²SCAN has no unique form for spins that can tilt. On 60 random magnets with small cells, in the DFT code but with smearing, older PAW data and coarser k-meshes, the spin–orbit part in its multicollinear form, which we trust less, differed from the projected form's by a median of 21%, and had the other sign for 6. In the projected form, second variation came within 10% of self-consistent runs for 56 of the 58 of those that had both."}, "notes": ["In the calculated order, spins are opposed in all of the Fe–Fe pairs at 3.60 Å and in none at 4.51 Å. The real crystal's pattern can be another.", "The anisotropy is for 0 K, and includes the dipolar energy. We haven't tested the orbital moments against measurements.", "The remaining notes are on the crystal's structure and ground state.", "r²SCAN puts the magnetic metals Cr, Fe and Co too low in energy beside many of their compounds, so one that has been made can seem unstable, most of all where that element is among its competing phases.", "r²SCAN can give a metal moments that are too large, or that the real one lacks, and can choose the wrong order."], "caution": "Some of these results are doubtful; see the notes after them.", "values": {"anisotropy_constant_MJ_per_m3": -0.067, "anisotropy_energy_meV_per_magnetic_atom": -0.031, "easy_plane_at_right_angles_to": "c", "direction_is_clear_of_the_k_point_error": true, "orbital_moments_μB": {"spins along c": {"Fe": 0.036, "Ni": 0.048}, "spins along a": {"Fe": 0.021, "Ni": 0.04}}}, "structure": {"cell": {"a": 4.511, "c": 3.604}, "sites": [["Sc", "2e", 0, 0.5, 0.5], ["Fe", "1a", 0, 0, 0], ["Ni", "1c", 0.5, 0.5, 0], ["C", "1b", 0, 0, 0.5]], "relaxed_in": "r²SCAN", "starting_structure": "a calculated one from the Alexandria database"}, "ground_state": {"method": "r²SCAN", "program": "dft", "energy_above_hull_meV_per_atom": 153, "magnetic_order": "antiferromagnetic"}, "notes_on_the_results": {"notes": ["Spin–orbit coupling is added to the collinear state by second variation. In r²SCAN the spin moments within atomic spheres are Fe ±1.76, Ni ±0.52 μB. The magnetic atoms are taken to be those of Fe.", "The spins lie in the plane at right angles to c. Along c they cost 0.0307 meV per magnetic atom more, so K = −0.067 MJ/m³, to within about 0.007 from the k-points and how they are summed.", "In meV per magnetic atom, the energy along a less that along c is made of −0.0119 from spin–orbit coupling in second variation with smearing, +0.0008 from removing the smearing and −0.0195 from the dipolar fields between the atoms (without a sample's shape). Half the change in each element's spin–orbit energy is Sc +0.0085, Fe +0.0137, Ni −0.0374, C +0.0007. That splits what two elements cause together equally between them, and would add up to the first part if second order were exact.", "Orbital moments are means over a site's atoms, projected on orthogonalised (Löwdin) atomic orbitals, in second variation, and positive where parallel to the atom's spin.", "The elements' parts nearly cancel, so second variation may be far off a self-consistent result.", "The dipolar part is summed over the spin density of the run without spin–orbit coupling. It leaves out each atom's field on itself, taking an atom to be all the points that lie nearest to it. With touching spheres as the atoms, it would be −0.0268 meV per magnetic atom, in place of −0.0195.", "In its projected form, r²SCAN sees the spin density only along the direction that is being tested, so a tilt of the spins away from that direction has no exchange field.", "The finest k-mesh has 2,048 points. The directions' energies are summed on it by tetrahedra, which have no smearing but converge more slowly with the k-mesh. The density, the spin and orbital moments and the elements' shares have a Gaussian smearing of 0.1 eV. The PAW data and the cutoff, of 561 eV, are the defaults of the DFT code."]}, "run_times": {"this_property": ["r²SCAN single point (10 atoms, 256 k-points, spin-polarised): 53 s on 4 vCPUs (Intel Xeon).", "NumPy and SciPy, dipolar sum over the spin density: 11 s on 4 vCPUs (Intel Xeon).", "r²SCAN single point with force-theorem magnetic anisotropy, continued from the converged state (10 atoms, 256 k-points, 2,048-point k-mesh for the non-self-consistent bands, spin-polarised): 5.4 min on 4 vCPUs (Intel Xeon).", "Together these used 26 vCPU-minutes."]}}